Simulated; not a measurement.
{"formula": "CaCu3O4", "space_group": "Cmmm", "property": "relaxed structure and formation energy", "method": {"name": "r²SCAN", "program": "dft", "known_error": "On oxides and halides in our tests, it missed measured formation enthalpies by 0.07 eV per atom and volumes by 1% on average. Its competing phases and elements may have used any of our builds. Put on one zero, their energies agreed within 0.13 meV per atom in nine of ten, but about one magnetic run in fifty ended in another state."}, "notes": ["A learned potential took the relaxation's first steps, and DFT finished it. No distortion of lower symmetry was looked for, except any that an order of spins or orbitals brings, so the crystal may be unstable against one.", "The hull is built from a list of measured and predicted phases of these elements, in the same method. Most of those were relaxed by a learned potential and then loosely by DFT, which in a few left the potential's cell as it was.", "In our tests the cohesive energies of 22 transition metals missed by 0.4 eV per atom on average, and a compound carries its elements' errors in proportion.", "A label such as Cu1 counts that element's sites, in the structure's order.", "The formation energy is relative to fcc Ca, fcc Cu and O₂ molecules.", "Its gap is called direct or indirect in the zone of the magnetic cell, which is twice as large as the crystal's primitive cell and folds its bands.", "r²SCAN can choose the wrong magnetic order, or give one to a crystal that really has none."], "caution": "Some of these results are doubtful; see the notes after them.", "structure": {"cell": {"a": 5.421, "b": 10.829, "c": 3.271}, "sites": [["Ca", "2a", 0, 0, 0], ["Cu", "2c", 0.5, 0, 0.5], ["Cu", "4j", 0, 0.2505, 0.5], ["O", "8q", 0.2468, 0.1237, 0.5]], "relaxed_in": "r²SCAN", "before_relaxation": {"source": "a calculated one from the Alexandria database", "space_group": "Cmmm", "cell": {"a": 5.467, "b": 10.917, "c": 3.338}, "sites": [["Ca", "2a", 0, 0, 0], ["Cu", "2c", 0.5, 0, 0.5], ["Cu", "4j", 0, 0.2515, 0.5], ["O", "8q", 0.2433, 0.1241, 0.5]]}}, "values": {"formation_energy_eV_per_atom": -1.335, "energy_above_hull_meV_per_atom": 67, "cohesive_energy_eV_per_atom": 4.48, "band_gap_eV": 0.65, "gap_is_direct": false, "least_direct_gap_eV": 1.04, "density_g_per_cm3": 5.1, "volume_Å3_per_atom": 12.0, "magnetic_order": "antiferromagnetic", "kind_of_order_is_decided_in_this_method": true, "net_moment_μB_per_formula_unit": 0.0, "dimensions_of_bonding": 3, "is_polar": false, "nearest_neighbours_Å": {"Cu–O": 1.92, "Ca–O": 2.5}, "neighbours": {"Ca": "8 O at 2.50 Å [CaO₈ cube]", "Cu1": "4 O at 1.92 Å [CuO₄ square]", "Cu2": "4 O (2 at 1.92 and 2 at 1.93 Å) [CuO₄ square]", "O": "3 Cu (2 at 1.92 and 1 at 1.93 Å) and 2 Ca at 2.50 Å"}, "shortest_distances_of_other_pairs_Å": {"Cu–Cu": 2.7, "Ca–Cu": 3.17, "Ca–Ca": 3.27}, "lowest_mixture_of_other_formulas": [{"formula": "CuO", "space_group": "C2/c", "share_of_atoms": 0.625, "formation_energy_eV_per_atom": -0.771, "structure_is_from": "the Materials Project"}, {"formula": "Ca2CuO3", "space_group": "Immm", "share_of_atoms": 0.375, "formation_energy_eV_per_atom": -2.418, "structure_is_from": "the Materials Project"}], "energy_above_that_mixture_meV_per_atom": 54}, "notes_on_the_results": {"notes": ["Through its 8 O, Ca shares faces with 2 Ca, edges with 8 Cu, and corners with 8 Cu. Through its 4 O, Cu1 shares edges with 4 Ca and 2 Cu, and corners with 4 Cu (Cu–O–Cu 179°). Through its 4 O, Cu2 shares edges with 2 Ca and 3 Cu, and corners with 4 Ca and 2 Cu (Cu–O–Cu 179°).", "The crystal lies 67 meV per atom above another structure of this formula, one from the Materials Project in space group Pm-3n. That structure has a formation energy of −1.402 eV per atom and 10.7 Å³ per atom, and is listed with 16 atoms in its primitive cell. On its own mesh of k-points, that structure's gap is 0.2 eV in r²SCAN (a full calculation may find another magnetic order, and a gap that differs by about 1 eV).", "The relaxed crystal is itself among the listed phases, one built by analogy.", "Without a U, the gap in r²SCAN of a compound with moments on an open d shell can be several times too narrow."]}, "run_times": {"relaxation_and_ground_state": ["The learned potential PET-MAD, first guess at the structure, which DFT may not use (8 atoms): 13 s on 4 vCPUs (AMD EPYC).", "r²SCAN single point, 4 runs (spin-polarised): from 22 s (8 atoms, 120 k-points) to 50 s (16 atoms, 96 k-points, light settings) on 4 vCPUs (AMD EPYC), summing to 2.6 min.", "r²SCAN relaxation (8 atoms, 192 k-points, spin-polarised, 6 steps): 11 s on 16 vCPUs (AMD EPYC).", "r²SCAN single point, 12 runs: from 9 s (8 atoms, 192 k-points, light settings) to 20 s (16 atoms, 120 k-points, spin-polarised, light settings) on 4 vCPUs (AMD EPYC), summing to 3.0 min.", "r²SCAN single point, 5 runs (16 atoms, spin-polarised): from 8 s (96 k-points, light settings) to 11 s (240 k-points) on 16 vCPUs (AMD EPYC), summing to 52 s.", "r²SCAN single point with band energies, 2 runs (16 atoms, 240 k-points, spin-polarised): 13 s (bands at 19 k-points) and 29 s (bands at 135 k-points) on 16 vCPUs (AMD EPYC).", "Together these used 52 vCPU-minutes."]}}